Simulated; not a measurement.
{"formula": "C3H10Br3HgN", "space_group": "P2_1/c", "property": "refractive index and optical absorption", "method": {"name": "r²SCAN+rVV10 by independent particles, moved to HSE06's gap, without excitons, local fields, phonons or spin–orbit coupling", "program": "dft", "known_error": "In our tests on three crystals of molecules or rare-gas atoms the refractive index was 6 to 9% too high, partly because their relaxed cells are denser than the measured ones."}, "notes": ["Local fields, which are strong in a molecule or a molecular ion, would lower the index most along its bonds, and can halve the birefringence. If p, d or f levels of Hg form a band edge, spin–orbit coupling mixes them, which can shrink the spread between polarisations.", "The onsets rest on HSE06's gap, which is too narrow in such crystals, and leave out excitons, which lower a real edge and so take back much of that error, or reverse it. In our two tests, that gap lay 0.3 and 0.4 eV above the measured edge of absorption.", "The remaining notes are on the crystal's structure and ground state.", "In a crystal of molecules, the gap in r²SCAN+rVV10 was typically 35 to 45% narrower than by G₀W₀ in our tests."], "caution": "Some of these results are doubtful; see the notes after them.", "values": {"refractive_index_at_long_wavelengths": 1.79, "electronic_permittivity": 3.2, "refractive_index_at_589_nm": 1.84, "refractive_index_at_589_nm_by_polarisation": {"at 42° from c": 1.75, "at 40° from a": 1.88, "along b": 1.9}, "birefringence_at_long_wavelengths": 0.124, "birefringence_at_589_nm": 0.157, "abbe_number": 19, "onset_of_direct_absorption_at_1_per_μm_eV": 3.8, "onset_above_band_gap_eV": 0.02, "onset_of_direct_absorption_at_10_per_μm_eV": 4.01, "direct_absorption_at_589_nm_per_μm": 0, "efficiency_of_an_ideal_solar_cell_0.5_μm_thick_by_direct_absorption_percent": 0.3}, "structure": {"cell": {"a": 8.563, "b": 14.456, "c": 7.96, "beta": 88.33}, "sites": [["N", "4e", 0.2325, 0.0462, 0.2325], ["H", "4e", 0.0702, 0.1125, 0.396], ["H", "4e", 0.1457, 0.1661, 0.1175], ["H", "4e", 0.1482, 0.0072, 0.1757], ["H", "4e", 0.1468, 0.0057, 0.472], ["H", "4e", 0.2654, 0.1072, 0.4684], ["H", "4e", 0.3056, 0.1122, 0.0075], ["H", "4e", 0.3382, 0.1759, 0.1956], ["H", "4e", 0.3554, 0.5704, 0.8181], ["H", "4e", 0.4075, 0.5331, 0.6105], ["H", "4e", 0.47, 0.0322, 0.2875], ["Hg", "4e", 0.2283, 0.7105, 0.382], ["C", "4e", 0.1738, 0.0696, 0.4052], ["C", "4e", 0.2574, 0.1315, 0.1303], ["C", "4e", 0.3773, 0.5106, 0.7378], ["Br", "4e", 0.0376, 0.676, 0.7382], ["Br", "4e", 0.175, 0.5383, 0.3304], ["Br", "4e", 0.4449, 0.7205, 0.0638]], "relaxed_in": "r²SCAN+rVV10", "starting_structure": "a calculated one from the Materials Project"}, "ground_state": {"method": "r²SCAN+rVV10", "program": "dft", "energy_above_hull_meV_per_atom": 70, "magnetic_order": "none"}, "notes_on_the_results": {"notes": ["Every transition is moved up by 0.75 eV, which makes the least direct gap 3.79 eV, as in HSE06. That is also its band gap, to within 0.02 eV.", "The transition across r²SCAN+rVV10's least direct gap, at Γ, is allowed: its Kane energy 2|p|²/m is 1.81 eV, as a mean over polarisations.", "Some polarisation reaches 1 per μm at 3.79 eV, and at 4.05 eV all of them do, a spread of 0.26 eV. The first polarisation lies along b and the last nearly perpendicular to the ab plane, 90° apart.", "Up to 11 eV, the mean ε₂, smoothed by 0.1 eV, has peaks of 2.8 at 4.5 eV, 1.9 at 5.7 eV and 3.1 at 9.7 eV.", "Spin–orbit coupling, which is left out, narrows the least direct gap by 0.07 eV, and may move the onsets by as much."]}, "run_times": {"this_property": ["HSE06 single point with band energies (72 atoms, 6 k-points, bands at 6 k-points): 47 s on 32 vCPUs (AMD EPYC).", "r²SCAN+rVV10 single point with independent-particle optics (72 atoms, 18 k-points, 347 bands, k·p interpolation between the k-points): 81 s on 16 vCPUs (AMD EPYC).", "r²SCAN+rVV10 single point with independent-particle optics (72 atoms, 18 k-points, 1 k-point for the optics, 111 empty bands): 42 s on 16 vCPUs (AMD EPYC).", "Together these used 58 vCPU-minutes."]}}